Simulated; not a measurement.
{"formula": "Na2UF6", "space_group": "P321", "property": "Bader charges", "method": {"name": "r²SCAN+U (U = 1 eV on uranium), with Bader's analysis of the density", "program": "our DFT code", "known_error": "In our tests on over 100 crystals, our DFT code's and VASP's mean charges of an element differed by 0.01 e in the median, and by about 0.3 e at most, in perchlorates, where our DFT code's match a calculation with all the electrons."}, "notes": ["A Bader charge is not an oxidation state: in a salt it's usually smaller, and in an alloy it also counts how the atoms share the space.", "Our own script averages the atoms' charges, and gives any maximum of the density on a bond between two like atoms of a non-metal or metalloid to those atoms.", "The values leave out spin–orbit coupling.", "The remaining notes are on the crystal's structure and ground state.", "A real form can lie above another if it is made at high pressure or temperature. DFT can also misrank two forms, as r²SCAN puts rutile above anatase, and hcp Co above bcc.", "The ground state's moments on uranium are the spins alone, without the orbital moments that spin–orbit coupling brings. The real moments on uranium, and their order, may be quite different, or they may vanish.", "In our tests on UO₂, CeO₂ and CeF₃, the gap in r²SCAN+U was about 1 to 3 eV too narrow (against the measured gaps in Chen and Kaltsoyannis, J. Phys. Chem. C 126, 11426, 2022; Lukens et al., Chemical Science, 2023; and Itoh et al., Journal of Luminescence, 2009).", "With spin–orbit coupling a gap in r²SCAN+U is usually too narrow, so it needn't be nearer the real one than the gap without.", "r²SCAN+U can choose the wrong magnetic order, or give one to a crystal that really has none."], "caution": "The crystal's structure or ground state is in some doubt; see the notes after the results.", "structure": {"cell": {"a": 5.935, "c": 3.744}, "sites": [["Na", "2d", "1/3", "2/3", 0.4282], ["U", "1a", 0, 0, 0], ["F", "3e", 0.6241, 0, 0], ["F", "3f", 0.2526, 0, 0.5]], "relaxed_in": "r²SCAN+U (U = 1 eV on uranium)", "starting_structure": "a calculated one from the Materials Project"}, "values": {"mean_charges_e": {"Na": 0.91, "U": 2.91, "F": -0.79}, "mean_basin_volumes_Å3": {"Na": 8.3, "U": 15.3, "F": 13.7}}, "ground_state": {"method": "r²SCAN+U", "program": "our DFT code", "energy_above_hull_meV_per_atom": 18, "magnetic_order": "antiferromagnetic"}, "notes_on_the_results": {"notes": ["The remaining notes are on the crystal's structure and ground state.", "The crystal lies 18 meV per atom above another structure of this formula, a measured one (COD 1001038) in space group P3.", "An order of the f orbitals strains the crystal by up to 0.7% and shifts atoms by up to 0.02 Å, which is averaged out in the structure that is given."]}, "run_times": {"this_property": ["Our DFT code, r²SCAN+U single point with Bader charges (18 atoms, 160 k-points, spin-polarised): 32 s on 16 vCPUs (AMD EPYC)."]}}